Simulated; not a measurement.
{"formula": "Y2PtGa", "space_group": "P4/mmm", "property": "optical response and colour of a metal", "method": {"name": "r²SCAN", "program": "dft", "known_error": "In our tests on 21 metals, its reflectance near 633 nm missed the measured one by 4 percentage points in the median, but by 19 to 28 in copper, TiN and AuAl₂, and in an earlier test by 38 in VN."}, "notes": ["The spectrum is that of independent particles, without local fields or spin–orbit coupling. The free electrons' damping isn't calculated, but taken as 0.1 eV. The transitions between bands are smeared by 0.1 eV, and their lifetimes, which would smooth peaks and dips, are left out.", "A reflectance is a flat surface's at normal incidence, and the colour is that of its mirror reflection in daylight. They and ε are means over polarisations. The film is free-standing and has that mean ε, and the sunlight is AM1.5G. The sphere is far smaller than the wavelength, and a value for a range is a mean over photon energy.", "The lowest plasmon is taken as the first energy at which ε₁ rises through zero with an ε₂ under 2, or under 5 if that zero is sharp. The strongest peak of energy loss can lie far higher. Over 8 eV ε₁ often grazes zero, so the plasmon can be many eV wide, and another zero could have counted. Its energy hasn't been tested against measurement."], "structure": {"cell": {"a": 4.943, "c": 3.585}, "sites": [["Y", "2e", 0, 0.5, 0.5], ["Pt", "1a", 0, 0, 0], ["Ga", "1c", 0.5, 0.5, 0]], "relaxed_in": "r²SCAN", "starting_structure": "a calculated one from the Alexandria database"}, "values": {"unscreened_plasma_energy_of_free_electrons_eV": 4.74, "least_unscreened_plasma_energy_over_polarisations_eV": 4.66, "polarisation_of_plasmon_and_onset": "none, as they are those of the mean ε", "lowest_plasmon_eV": 12.8, "interband_onset_eV": null, "reflectance_percent": {"450 nm": 45, "550 nm": 47, "633 nm": 52, "650 nm": 52}, "permittivity_at_633_nm": {"ε1": -1.1, "ε2": 16}, "interband_ε2": {"0.5 eV": 74, "0.75 eV": 28, "1 eV": 19, "1.25 eV": 15, "1.5 eV": 15, "2 eV": 15, "3 eV": 11, "5 eV": 8.5}, "plasmonic_quality_−ε1/ε2_at_633_nm": 0.07, "colour_CIELAB": {"L*": 75, "a*": 2, "b*": 3, "C*": 4}, "sunlight_absorbed_by_an_opaque_piece_percent": 43, "daylight_through_a_10_nm_film_percent": 31, "width_of_hyperbolic_range_eV": 0.0, "absorption_of_a_small_sphere_in_water_um2_per_um3": {"400 to 700 nm": 18, "700 to 1350 nm": 7.8}, "mean_interband_ε2_from_800_to_2500_nm": 25}, "ground_state": {"method": "r²SCAN", "program": "dft", "energy_above_hull_meV_per_atom": 108, "magnetic_order": "none"}, "notes_on_the_results": {"notes": ["The free electrons' plasma energy is 4.74 eV (4.7 across c and 4.9 along c). The mean ε₁ first rises through zero at 1.64 eV, but with an ε₂ of 15 that is too damped to count as a plasmon. The lowest zero that is sharp, or has little loss, is the plasmon at 12.80 eV.", "The mean ε₂ of the transitions between bands is already over 1 at 0.3 eV, the lowest energy that is looked at, so no onset is given. A clear window, in which it stays under 1 just above the plasmon, is looked for only where the plasmon lies under 5 eV.", "At 633 nm, depending on the polarisation, it reflects 50% across c and 55% along c, a contrast of 5 points.", "The absorption of a small sphere of it in water has no strong, clear peak between 0.5 and 5 eV, but rises to 62 μm² per μm³ by 5 eV. The sphere's plasmon needs ε₁ near −3.5 and a small ε₂.", "From 1.27 eV to 1.95 eV, ε₁ is negative for one polarisation and positive for another, and that is the widest of several such stretches. But to count as hyperbolic it has to be larger in size than ε₂ in both, and no such range is 0.05 eV wide. Within that stretch it comes nearest at 1.39 eV, where ε is −8.6 + 18i across c and 5.3 + 11i along c.", "The remaining notes are on the crystal's structure and ground state.", "Another structure of this formula, one from Alexandria in space group P2_1/m, lies 80 meV per atom below the crystal."]}, "run_times": {"this_property": ["r²SCAN single point with independent-particle optics (4 atoms, 686 k-points, 69 bands, k·p interpolation between the k-points): 39 s on 4 vCPUs (Intel Xeon)."]}}